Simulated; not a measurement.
{"formula": "RbIn2TaBr8", "space_group": "P2/m", "property": "relaxed structure and formation energy", "method": {"name": "r²SCAN+rVV10", "program": "dft"}, "notes": ["A learned potential took the relaxation's first steps, and DFT finished it. No distortion of lower symmetry was looked for, except any that an order of spins or orbitals brings, so the crystal may be unstable against one.", "The values with spin–orbit coupling rest on a further run, with no atom moved. All the others leave it out.", "The hull is built from a list of measured and predicted phases of these elements, in the same method. Most of those were relaxed by a learned potential and then loosely by DFT, which in a few left the potential's cell as it was.", "In our tests the cohesive energies of 22 transition metals missed by 0.4 eV per atom on average, and a compound carries its elements' errors in proportion.", "A label such as Br1 counts that element's sites, in the structure's order.", "Our list of phases has no other structure of this formula, so none was compared."], "caution": "Some of these results are doubtful; see the notes after them.", "values": {"formation_energy_eV_per_atom": -1.076, "energy_above_hull_meV_per_atom": 92, "cohesive_energy_eV_per_atom": 3.27, "band_gap_eV": 0.57, "gap_is_direct": false, "least_direct_gap_eV": 0.59, "density_g_per_cm3": 4.61, "volume_Å3_per_atom": 34.09, "magnetic_order": "none", "formation_energy_with_spin_orbit_eV_per_atom": -1.071, "band_gap_with_spin_orbit_eV": 0.53, "least_direct_gap_with_spin_orbit_eV": 0.53, "dimensions_of_bonding": 3, "is_polar": false, "nearest_neighbours_Å": {"Ta–Br": 2.5, "In–Br": 2.96, "Rb–Br": 3.47}, "neighbours": {"Rb": "8 Br (6 at 3.47 and 2 at 3.93 Å)", "In": "6 Br (2 at 2.96, 2 at 3.25 and 2 at 3.29 Å)", "Ta": "6 Br (2 at 2.50 and 4 at 2.54 Å) [TaBr₆ octahedron]", "Br1": "2 In at 2.96 Å (97° apart) and 2 Rb at 3.47 and 3.93 Å", "Br2": "1 Ta at 2.50 Å and 2 In at 3.29 Å", "Br3": "1 Ta at 2.54 Å, 1 In at 3.25 Å and 1 Rb at 3.47 Å"}, "lowest_mixture_of_other_formulas": [{"formula": "RbInBr3", "space_group": "P-3", "share_of_atoms": 0.417, "formation_energy_eV_per_atom": -1.4, "structure_is_by_analogy": true}, {"formula": "InBr3", "space_group": "C2/m", "share_of_atoms": 0.278, "formation_energy_eV_per_atom": -1.007, "structure_is_from": "the Materials Project"}, {"formula": "Ta3Br7", "space_group": "Cmce", "share_of_atoms": 0.208, "formation_energy_eV_per_atom": -1.021, "structure_is_from": "the Materials Project"}, {"formula": "In2Ta3Br9", "space_group": "C2/m", "share_of_atoms": 0.097, "formation_energy_eV_per_atom": -0.949, "structure_is_by_analogy": true}], "energy_above_that_mixture_meV_per_atom": 92}, "structure": {"cell": {"a": 6.245, "b": 9.517, "c": 7.556, "beta": 114.37}, "sites": [["Rb", "1a", 0, 0, 0], ["In", "2k", 0, 0.2334, 0.5], ["Ta", "1b", 0, 0.5, 0], ["Br", "2m", 0.3133, 0, 0.7128], ["Br", "2n", 0.2289, 0.5, 0.7958], ["Br", "4o", 0.2649, 0.3116, 0.2216]], "relaxed_in": "r²SCAN+rVV10", "before_relaxation": {"source": "a calculated one from the Alexandria database", "space_group": "P2/m", "cell": {"a": 6.747, "b": 9.564, "c": 8.052, "beta": 111.35}, "sites": [["Rb", "1a", 0, 0, 0], ["In", "2k", 0, 0.2349, 0.5], ["Ta", "1b", 0, 0.5, 0], ["Br", "2m", 0.2688, 0, 0.7085], ["Br", "2n", 0.2286, 0.5, 0.8124], ["Br", "4o", 0.2358, 0.3127, 0.2048]]}}, "notes_on_the_results": {"notes": ["With a gap as narrow as this crystal's, r²SCAN+rVV10 can put the wrong valley lowest, as it does in Ge.", "Through its 6 Br, In shares edges with 2 In and 2 Ta. Through its 6 Br, Ta shares edges with 4 In. That count leaves out Rb.", "The crystal's strongest bonds, judged by their lengths, formed layers before its relaxation, and now form a three-dimensional network. A bond that joins them, Rb–Br, has shortened from 4.63 to 3.93 Å.", "The formation energy is relative to bcc Rb, fcc In, bcc Ta and solid Br₂.", "No moments survive from a start with parallel spins.", "The band gap is indirect, from Γ to the zone-boundary point k = (0.5, 0.5, 0). The least direct gap lies at Γ. Here k is in the reciprocal axes of the conventional cell.", "At its size, the gap in r²SCAN+rVV10 is typically 20 to 40% too narrow, by our tests, and can be under half the real one."], "on_the_method": {"known_error": "On compounds with a large volume per atom in our tests, it missed measured formation enthalpies by 0.06 eV per atom and volumes by 1.7% on average. Its competing phases and elements may have used any of our builds. Put on one zero, their energies agreed within 0.13 meV per atom in nine of ten, but about one magnetic run in fifty ended in another state."}}, "run_times": {"relaxation_and_ground_state": ["The learned potential PET-MAD, first guess at the structure, which DFT may not use (12 atoms): 13 s on 4 vCPUs (AMD EPYC).", "r²SCAN+rVV10 single point, 2 runs (12 atoms): 13 s (32 k-points) and 17 s (20 k-points, spin-polarised) on 4 vCPUs (Intel Xeon).", "r²SCAN+rVV10 single point (12 atoms, 128 k-points): 15 s on 16 vCPUs (Intel Xeon).", "r²SCAN+rVV10 relaxation, 3 runs (12 atoms): from 7 s (48 k-points, 2 steps) to 18 s (48 k-points, 9 steps) on 16 vCPUs (Intel Xeon), summing to 33 s.", "r²SCAN+rVV10 single point with band energies, 2 runs (12 atoms, 60 k-points): 12 s (bands at 29 k-points) and 17 s (bands at 123 k-points) on 16 vCPUs (Intel Xeon).", "r²SCAN+rVV10+SOC single point with band energies (12 atoms, 32 k-points, bands at 11 k-points): 13 s on 16 vCPUs (Intel Xeon).", "Together these used 27 vCPU-minutes."]}}